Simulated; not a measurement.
{"formula": "NpO(SO4)", "space_group": "C2/c", "property": "orbital make-up of the electronic states", "method": {"name": "r²SCAN+U (U = 1 eV on Np), with Löwdin's projections of the states", "program": "dft", "known_error": "We haven't tested it with a U on an f shell, and without a U another choice of orbitals often changes a share by 10 to 60% of itself, and typically moves a centre by 0.1 eV, or by 0.3 for an early metal's d and 0.7 for a metal's p."}, "notes": ["The DFT code projects the states on free atoms' orbitals, made orthogonal by Löwdin's method, and our own script averages over energy, so counts and shares are approximate.", "A shell's centre is the mean energy of the middle 80% of its filled states, over all its element's atoms, and its marks are the means around their 10% and 90% points. Its count includes its share of the bonds, so a formally empty shell has one too.", "What a shell has below the lowest energy that is counted, as in the 2s bands of N, O and F, is left out, so its count can be short.", "Energies are from the valence-band top, and states are counted down to −12 eV. A shell may have gaps between its marks, so its centre is a mean and needn't be a level. Weight in a distant band can pull a mark far out, and the centre too.", "The U lowers the filled states of the shell that it acts on and raises the empty ones, so these figures depend on its size.", "In reality the 5f states of Np are much changed by spin–orbit coupling and by correlation, which are left out, so their figures are only a rough guide.", "The shares of the highest filled and the lowest empty state are means over any states that are degenerate with them. Those within 0.3 eV can differ, since a flatter band nearby can outweigh that state.", "The rest of the states lies in shells that aren't named, such as most elements' outer s, or in no orbital, as between the atoms. Most metals' empty p shells aren't projected on, so their neighbours' counts and shares take in part of that weight.", "The d shell of Np is wide enough to take in part of the neighbours' states, so its weight in the filled states can be too high.", "The remaining notes are on the crystal's structure and ground state.", "The ground state's moments on neptunium are the spins alone, without the orbital moments that spin–orbit coupling brings. The real moments on neptunium, and their order, may be quite different, or they may vanish.", "With spin–orbit coupling a gap in r²SCAN+U is usually too narrow, so it needn't be nearer the real one than the gap without.", "r²SCAN+U can choose the wrong magnetic order, or give one to a crystal that really has none."], "caution": "The crystal's structure or ground state is in some doubt; see the notes after the results.", "structure": {"cell": {"a": 8.181, "b": 7.889, "c": 8.018, "beta": 119.94}, "sites": [["Np", "4a", 0, 0, 0], ["S", "4e", 0, 0.3881, 0.25], ["O", "4e", 0, 0.9301, 0.25], ["O", "8f", -0.0043, 0.2808, 0.0962], ["O", "8f", 0.1687, 0.4966, 0.3327]], "relaxed_in": "r²SCAN+U (U = 1 eV on Np)", "starting_structure": "a guess, made by putting other elements into another crystal's structure, and relaxing or resizing it with learned potentials"}, "values": {"filled_shells": {"Np 6d": {"electrons_per_atom": 1.3, "centre_eV": -4.51, "lower_mark_eV": -9.0, "upper_mark_eV": -2.4}, "Np 5f": {"electrons_per_atom": 3.8, "centre_eV": -0.91, "lower_mark_eV": -3.2, "upper_mark_eV": -0.1}, "S 3p": {"electrons_per_atom": 1.2, "centre_eV": -7.75, "lower_mark_eV": -8.3, "upper_mark_eV": -5.6}, "O 2p": {"electrons_per_atom": 4.7, "centre_eV": -4.0, "lower_mark_eV": -8.0, "upper_mark_eV": -2.0}}, "shares_within_0.3_eV_of_the_valence_band_top_percent": {"Np 5f": 81, "O 2p": 17, "Np 6d": 1, "the rest": 1}, "shares_within_0.3_eV_of_the_conduction_band_bottom_percent": {"Np 5f": 91, "O 2p": 5, "Np 6d": 1, "the rest": 3}, "shares_of_the_highest_filled_state_percent": {"Np 5f": 78, "O 2p": 21, "the rest": 1}, "shares_of_the_lowest_empty_state_percent": {"Np 5f": 92, "O 2p": 3, "the rest": 5}}, "ground_state": {"method": "r²SCAN+U", "program": "dft", "energy_above_hull_meV_per_atom": 0, "magnetic_order": "antiferromagnetic"}, "notes_on_the_results": {"notes": ["The remaining notes are on the crystal's structure and ground state.", "Learned potentials relaxed some other structures of this formula and put them higher, and DFT didn't calculate them, so one may still be lower.", "The electrons with a U may settle in several states, and this is the lowest that a search found in this cell."]}, "run_times": {"this_property": ["r²SCAN+U single point with density of states (14 atoms, 5×5×5 k-mesh, 11×11×11 k-mesh for the density of states, spin-polarised): 3.1 min on 16 vCPUs (Intel Xeon)."]}}